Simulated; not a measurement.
{"formula": "Ba2LaInTe5", "space_group": "Cmc2_1", "property": "relaxed structure and formation energy", "method": {"name": "r²SCAN+rVV10", "program": "dft", "known_error": "On compounds with a large volume per atom in our tests, it missed measured formation enthalpies by 0.06 eV per atom and volumes by 1.7% on average. Its competing phases and elements may have used any of our builds. Put on one zero, their energies agreed within 0.13 meV per atom in nine of ten, but about one magnetic run in fifty ended in another state."}, "notes": ["The values with spin–orbit coupling rest on a further run, with no atom moved. All the others leave it out.", "The hull is built from a list of measured and predicted phases of these elements, in the same method. Most of those were relaxed by a learned potential and then loosely by DFT, which in a few left the potential's cell as it was.", "A label such as Ba1 counts that element's sites, in the structure's order.", "The formation energy is relative to bcc Ba, double hcp La, fcc In and trigonal Te.", "Our list of phases has no other structure of this formula, so none was compared.", "Without spin–orbit coupling, a narrow gap in r²SCAN+rVV10 of a compound of Sb, Te, Hg or Tl can be too wide as well as too narrow.", "With spin–orbit coupling a gap in r²SCAN+rVV10 is usually too narrow, so it needn't be nearer the real one than the gap without."], "structure": {"cell": {"a": 4.631, "b": 20.497, "c": 14.202}, "sites": [["Ba", "4a", 0, 0.1173, 0], ["Ba", "4a", 0, 0.1267, 0.3629], ["La", "4a", 0, 0.2083, 0.664], ["In", "4a", 0, 0.4439, 0.2479], ["Te", "4a", 0, 0.0449, 0.6323], ["Te", "4a", 0, 0.2929, 0.0118], ["Te", "4a", 0, 0.3129, 0.3241], ["Te", "4a", 0, 0.3604, 0.6796], ["Te", "4a", 0, 0.496, 0.9203]], "relaxed_in": "r²SCAN+rVV10", "before_relaxation": {"source": "a calculated one from the Alexandria database", "space_group": "Cmc2_1", "cell": {"a": 4.668, "b": 20.843, "c": 14.311}, "sites": [["Ba", "4a", 0, 0.1179, 0], ["Ba", "4a", 0, 0.1265, 0.3636], ["La", "4a", 0, 0.2087, 0.6636], ["In", "4a", 0, 0.4426, 0.2446], ["Te", "4a", 0, 0.0473, 0.6273], ["Te", "4a", 0, 0.2924, 0.0122], ["Te", "4a", 0, 0.3129, 0.3226], ["Te", "4a", 0, 0.3589, 0.6795], ["Te", "4a", 0, 0.497, 0.9174]]}}, "values": {"formation_energy_eV_per_atom": -1.608, "energy_above_hull_meV_per_atom": 0, "cohesive_energy_eV_per_atom": 4.26, "band_gap_eV": 1.0, "gap_is_direct": true, "least_direct_gap_eV": 1.0, "density_g_per_cm3": 5.75, "volume_Å3_per_atom": 37.44, "magnetic_order": "none", "formation_energy_with_spin_orbit_eV_per_atom": -1.603, "band_gap_with_spin_orbit_eV": 0.79, "least_direct_gap_with_spin_orbit_eV": 0.79, "dimensions_of_bonding": 3, "is_polar": true, "nearest_neighbours_Å": {"In–Te": 2.74, "La–Te": 3.13, "Ba–Te": 3.47}, "neighbours": {"Ba1": "8 Te at 3.47 to 3.82 Å", "Ba2": "8 Te at 3.49 to 4.18 Å [1 more Te at 4.81 Å]", "La": "6 Te at 3.13 to 3.38 Å [LaTe₆ octahedron, angles 84 to 95°]", "In": "4 Te (1 at 2.74, 2 at 2.85 and 1 at 2.90 Å) [InTe₄, with angles of 95, 107, 109 and 119°]", "Te1": "2 In at 2.85 Å (109° apart), 1 La at 3.38 Å and 2 Ba at 3.82 and 4.18 Å", "Te2": "2 La at 3.17 Å (94° apart) and 3 Ba (2 at 3.54 and 1 at 3.60 Å)", "Te3": "1 In at 2.90 Å, 2 La at 3.27 Å and 3 Ba (2 at 3.69 and 1 at 3.86 Å)", "Te4": "1 La at 3.13 Å and 4 Ba (2 at 3.47 and 2 at 3.49 Å)", "Te5": "1 In at 2.74 Å and 4 Ba (2 at 3.51 and 2 at 3.58 Å)"}, "lowest_mixture_of_other_formulas": [{"formula": "BaIn2Te4", "space_group": "Cccm", "share_of_atoms": 0.389, "formation_energy_eV_per_atom": -0.959, "structure_is_from": "the Materials Project"}, {"formula": "BaLa2Te4", "space_group": "I-42d", "share_of_atoms": 0.389, "formation_energy_eV_per_atom": -1.958, "structure_is_by_analogy": true}, {"formula": "BaTe", "space_group": "Fm-3m", "share_of_atoms": 0.222, "formation_energy_eV_per_atom": -2.114, "structure_is_from": "the Materials Project"}], "energy_above_that_mixture_meV_per_atom": -4}, "notes_on_the_results": {"notes": ["DFT reaches this structure both by itself and after a learned potential has taken the relaxation's first steps. No distortion of lower symmetry was looked for, except any that an order of spins or orbitals brings, so the crystal may be unstable against one.", "Through its 8 Te, Ba1 shares faces with 3 Ba, edges with 3 Ba, 3 La and 2 In, and corners with 4 Ba, 3 La and 2 In. Through its 8 Te, Ba2 shares faces with 3 Ba and 1 La, edges with 3 Ba and 2 La, and corners with 4 Ba, 2 La and 5 In. Through its 6 Te, La shares a face with 1 Ba, edges with 5 Ba, 2 La and 2 In, and corners with 5 Ba. Through its 4 Te, In shares edges with 2 Ba and 2 La, and corners with 7 Ba and 2 In (In–Te–In 109°).", "The relaxed crystal is itself among the listed phases, one from Alexandria.", "No moments survive from a start with parallel spins.", "The band gap is direct, at Γ."]}, "run_times": {"relaxation_and_ground_state": ["The learned potential PET-MAD, first guess at the structure, which DFT may not use (18 atoms): 8 s on 4 vCPUs (AMD EPYC).", "r²SCAN+rVV10 single point, 2 runs (18 atoms, 20 k-points): 30 s and 67 s (spin-polarised) on 4 vCPUs (AMD EPYC).", "r²SCAN+rVV10 single point, 3 runs (18 atoms): from 20 s (20 k-points, spin-polarised) to 24 s (80 k-points) on 16 vCPUs (AMD EPYC), summing to 67 s.", "r²SCAN+rVV10 relaxation, 3 runs (18 atoms): from 26 s (81 k-points, 2 steps) to 87 s (40 k-points, 8 steps) on 16 vCPUs (AMD EPYC), summing to 2.4 min.", "r²SCAN+rVV10 single point with band energies, 2 runs (18 atoms, 40 k-points): 25 s (bands at 16 k-points) and 50 s (bands at 66 k-points) on 16 vCPUs (AMD EPYC).", "r²SCAN+rVV10+SOC single point with band energies, 2 runs (18 atoms, 20 k-points): 52 s (bands at 8 k-points) and 78 s (with a search for the band edges over many further k-points) on 16 vCPUs (AMD EPYC).", "Together these used 2.0 vCPU-hours."]}}